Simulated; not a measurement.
{"formula": "Ba2Pd4Ga3Sn", "space_group": "P-4m2", "property": "relaxed structure and formation energy", "method": {"name": "r²SCAN", "program": "our DFT code", "known_error": "On alloys and other crystals with few anions or none in our tests, it missed measured formation enthalpies by 0.05 eV per atom and volumes by 1.5% on average. Its competing phases and elements may have used any of our builds. Put on one zero, their energies agreed within 0.13 meV per atom in nine of ten, but about one magnetic run in fifty ended in another state."}, "notes": ["A learned potential took the relaxation's first steps, and DFT finished it. No distortion of lower symmetry was looked for, except any that an order of spins or orbitals brings, so the crystal may be unstable against one.", "The values with spin–orbit coupling rest on a further run, with no atom moved. All the others leave it out.", "The hull is built from a list of measured and predicted phases of these elements, in the same method. Most of those were relaxed by a learned potential and then loosely by DFT, which in a few left the potential's cell as it was.", "In our tests the cohesive energies of 22 transition metals missed by 0.4 eV per atom on average, and a compound carries its elements' errors in proportion.", "The states at the Fermi level are averaged over about 0.1 eV.", "A label such as Pd1 counts that element's sites, in the structure's order.", "Our list of phases has no other structure of this formula, so none was compared.", "r²SCAN puts grey tin, the reference for Sn, about 0.1 eV per atom too far below white tin, the metal (against the real difference in Mehl et al., arXiv:2010.07168). So a metal's formation energy can be about 0.1 eV too high for each Sn atom, as our fit to measured intermetallics also finds, with a wide scatter. That changes its energy above the hull only where elemental Sn is a competing phase."], "values": {"formation_energy_eV_per_atom": -0.705, "energy_above_hull_meV_per_atom": 61, "cohesive_energy_eV_per_atom": 3.93, "band_gap_eV": 0.0, "states_at_fermi_level_per_eV_per_atom": 0.5, "unenhanced_sommerfeld_coefficient_mJ_per_K2_per_mol_of_atoms": 1.18, "density_g_per_cm3": 7.75, "volume_Å3_per_atom": 22.03, "magnetic_order": "none", "formation_energy_with_spin_orbit_eV_per_atom": -0.703, "band_gap_with_spin_orbit_eV": 0.0, "states_at_fermi_level_with_spin_orbit_per_eV_per_atom": 0.5, "dimensions_of_bonding": 3, "is_polar": false, "nearest_neighbours_Å": {"Pd–Ga": 2.57, "Pd–Sn": 2.7, "Ba–Pd": 3.41}, "neighbours": {"Ba": "8 Pd (4 at 3.41 and 4 at 3.49 Å), 7 Ga (4 at 3.51, 2 at 3.56 and 1 at 3.69 Å) and 2 Sn at 3.56 Å", "Pd1 and Pd2": "4 Ga at 2.57 Å, 4 Pd at 3.24 Å and 4 Ba at 3.41 Å", "Pd3": "3 Ga (1 at 2.65 and 2 at 2.70 Å), 2 Sn at 2.70 Å and 4 Ba at 3.49 Å", "Ga1": "4 Pd at 2.70 Å, 4 Sn at 3.24 Å and 4 Ba at 3.56 Å [distorted cuboctahedron]", "Ga2": "5 Pd (4 at 2.57 and 1 at 2.65 Å) and 5 Ba (4 at 3.51 and 1 at 3.69 Å)", "Sn": "4 Pd at 2.70 Å, 4 Ga at 3.24 Å and 4 Ba at 3.56 Å"}, "shortest_distances_of_other_pairs_Å": {"Ga–Ga": 4.0}, "lowest_mixture_of_other_formulas": [{"formula": "BaPd3Ga2", "space_group": "Imma", "share_of_atoms": 0.6, "formation_energy_eV_per_atom": -0.776, "structure_is_from": "our own calculations"}, {"formula": "BaSn", "space_group": "Cmcm", "share_of_atoms": 0.2, "formation_energy_eV_per_atom": -0.846, "structure_is_from": "the Materials Project"}, {"formula": "PdGa", "space_group": "P2_13", "share_of_atoms": 0.2, "formation_energy_eV_per_atom": -0.656, "structure_is_from": "the Materials Project"}], "energy_above_that_mixture_meV_per_atom": 61}, "structure": {"cell": {"a": 4.584, "c": 10.485}, "sites": [["Ba", "2g", 0, 0.5, 0.2402], ["Pd", "1a", 0, 0, 0], ["Pd", "1b", 0.5, 0.5, 0], ["Pd", "2g", 0, 0.5, 0.6354], ["Ga", "1c", 0.5, 0.5, 0.5], ["Ga", "2g", 0, 0.5, 0.8883], ["Sn", "1d", 0, 0, 0.5]], "relaxed_in": "r²SCAN", "before_relaxation": {"source": "a calculated one from the Alexandria database", "space_group": "P-4m2", "cell": {"a": 4.636, "c": 10.532}, "sites": [["Ba", "2g", 0, 0.5, 0.2401], ["Pd", "1a", 0, 0, 0], ["Pd", "1b", 0.5, 0.5, 0], ["Pd", "2g", 0, 0.5, 0.6351], ["Ga", "1c", 0.5, 0.5, 0.5], ["Ga", "2g", 0, 0.5, 0.8866], ["Sn", "1d", 0, 0, 0.5]]}}, "repeats": [{"of": "relaxation and ground state", "report": ["VASP relaxed Ba₂Pd₄Ga₃Sn again in r²SCAN, from our DFT code's structure but with its own starting spins, with VASP's own PAW files and energies of the elements. Our DFT code's values are in brackets.", "It has space group P-4m2, with a = 4.586 Å (4.584 Å), c = 10.486 Å (10.485 Å), and no atom shifted by more than 0.005 Å within the cell.", "Formation energy: −0.706 eV per atom (−0.705).", "Volume: 22.05 Å³ per atom (22.03).", "Gap: 0.00 eV (0.00)."], "run_times": {"this_calculation": ["The learned potential PET-OMat, finite-difference Hessian to precondition DFT's relaxation, 2 runs (10 atoms): 14 to 16 s each on 4 vCPUs (AMD EPYC)."]}}], "notes_on_the_results": {"notes": ["The formation energy is relative to bcc Ba, fcc Pd (ferromagnetic in r²SCAN, unlike the real metal; the moments lower that metal by about 10 meV per Pd atom), α-Ga and grey Sn.", "No lower state came from starting with parallel spins."]}, "run_times": {"relaxation_and_ground_state": ["The learned potential PET-MAD, first guess at the structure, which DFT may not use (10 atoms): 15 s on 4 vCPUs (AMD EPYC).", "Our DFT code, r²SCAN single point, 5 runs (10 atoms): from 16 s (144 k-points, light settings) to 33 s (75 k-points, spin-polarised) on 4 vCPUs (AMD EPYC), summing to 2.3 min.", "Our DFT code, r²SCAN relaxation, 2 runs (10 atoms): 15 s (192 k-points, 5 steps) and 16 s (384 k-points, 4 steps) on 16 vCPUs.", "Our DFT code, r²SCAN single point with band energies (10 atoms, 196 k-points, bands at 121 k-points): 18 s on 16 vCPUs (AMD EPYC).", "Our DFT code, r²SCAN single point with density of states (10 atoms, 147 k-points, 1,176-point k-mesh for the density of states): 18 s on 16 vCPUs (AMD EPYC).", "Our DFT code, r²SCAN+SOC single point with density of states (10 atoms, 147 k-points, 1,176-point k-mesh for the density of states): 52 s on 16 vCPUs (AMD EPYC).", "Together these used 42 vCPU-minutes."]}}